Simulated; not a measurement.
{"formula": "Pt3GeBi5", "space_group": "P31m", "property": "one free layer's structure and bands, and the energy to peel it off the crystal", "method": {"name": "r²SCAN+rVV10", "program": "dft", "known_error": "In our tests its exfoliation energies lay within the wide scatter of measurements for three crystals and 35% under the one measurement for a fourth, and of gapless layers only graphene has been compared, whose work function it put 0.3 eV too low."}, "notes": ["The layer is polar, so its work functions are for its lower face and then its upper one, by the heights in its structure.", "The layer's values leave out spin–orbit coupling.", "The layer was relaxed with about 14 Å of vacuum between its images, keeping its symmetry, and wasn't tested for distortions or unstable vibrations. Its cell is converged to about 0.3% by its stress, with any steps made between relaxations in fixed cells.", "The space group and the ground state are the bulk crystal's, as are the sizes of the errors in the later notes, though their warnings about the method hold for the layer too."], "caution": "Some of these results are doubtful; see the notes after them.", "structure": {"free_layer": {"layer_group_in_its_standard_setting": "p31m", "cell": {"a": 6.533, "b": 6.533, "gamma": 120.0}, "columns": ["element", "x", "y", "height_Å"], "atoms": [["Pt", 0.0, 0.2549, 0.108], ["Pt", 0.2549, 0.0, 0.108], ["Pt", 0.7451, 0.7451, 0.108], ["Ge", 0.0, 0.0, -1.793], ["Bi", 0.3333, 0.6667, -1.139], ["Bi", 0.6667, 0.3333, -1.139], ["Bi", 0.0, 0.6092, 1.793], ["Bi", 0.3908, 0.3908, 1.793], ["Bi", 0.6092, 0.0, 1.793]], "relaxed_in": "r²SCAN+rVV10"}, "bulk_crystal": {"cell": {"a": 6.564, "c": 5.958}, "sites": [["Pt", "3c", 0.2609, 0, 0], ["Ge", "1a", 0, 0, 0.3052], ["Bi", "2b", "1/3", "2/3", 0.2157], ["Bi", "3c", 0.6241, 0, 0.7092]], "relaxed_in": "r²SCAN+rVV10", "starting_structure": "a calculated one, made by putting other elements into a structure from the Materials Project or the Crystallography Open Database and relaxing it with the learned potential PET-OMat"}}, "values": {"exfoliation_energy_meV_per_Å2": 52.8, "exfoliation_energy_meV_per_atom": 219, "layer_band_gap_eV": 0.0, "layer_states_at_fermi_level_per_eV_per_atom": 0.3, "layer_work_function_eV": [4.26, 3.65], "layer_step_in_vacuum_level_eV": 0.61, "layer_magnetic_order": "none", "layer_thickness_between_outermost_nuclei_Å": 3.59, "layer_strain_when_freed_percent": -0.5, "layer_spacing_in_the_crystal_Å": 5.96, "shortest_contact_between_layers_Å": 3.45}, "ground_state": {"method": "r²SCAN+rVV10", "program": "dft", "energy_above_hull_meV_per_atom": 75, "magnetic_order": "none"}, "notes_on_the_results": {"notes": ["The shortest contact between the crystal's layers is Ge–Bi, which may be partly a chemical bond, unlike those in the van der Waals crystals of our tests."]}, "run_times": {"this_property": ["r²SCAN+rVV10 single point, 9 runs (9 atoms): from 9 s (81 k-points, spin-polarised, cell with vacuum) to 33 s (891 k-points) on 16 vCPUs, summing to 3.2 min.", "r²SCAN+rVV10 single point, 2 runs (9 atoms, 81 k-points, cell with vacuum): 18 to 23 s each on 4 vCPUs.", "r²SCAN+rVV10 relaxation in a fixed cell, 3 runs (9 atoms, 81 k-points, cell with vacuum): from 12 s (5 steps) to 13 s (6 steps) on 16 vCPUs (AMD EPYC), summing to 37 s.", "r²SCAN+rVV10 single point with band energies (9 atoms, 81 k-points, bands at 54 k-points, cell with vacuum): 17 s on 16 vCPUs (AMD EPYC).", "Together these used 69 vCPU-minutes."]}}